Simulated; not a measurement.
{"material": "amorphous Al₅₂Hf₄₈ oxide", "family": "amorphous high-κ oxides", "design": {"base": "Al", "second": "Hf", "second_percent": 48, "third": null, "third_percent": 0, "fourth": null, "fourth_percent": 0, "nitrogen": 0}, "nominal_atomic_percent": {"Al": 18.98, "Hf": 17.52, "O": 63.5}, "method": "One cell of this glass, which learned potentials quenched from the melt and DFT then relaxed. One cell's values scatter about the glass's. Springs kept the hot anions from pairing. So fast a quench leaves more disorder than a real glass has, and the composition may really crystallise or unmix. VASP then calculated the cells in r²SCAN+rVV10 at one k-point, without spin. A cell counts as relaxed if no force is over 0.15 eV/Å. A learned potential proposes how the ions follow a strain or a field, and directions in which it slides are pinned. That can leave one cell's modulus a fifth too high. The moduli are Voigt's averages, an upper bound. Neighbours are counted within 1.32 times the cation's usual distance to its three nearest anions, and their means are over the cations. The mean bond length averages each kind of bond's median. The formation energy is from the elements' crystals and molecules, whose runs had their own cutoff and k-meshes, with no correction. The electrons' responses are plain r²SCAN's. The spectrum is of independent electrons on a finer mesh, with the empty bands raised by HSE06's shift. Tauc's line is fitted where α is 30,000 to 200,000 per cm, and no gap is given where it ends well below the cells' lowest transitions. The index is at 633 nm, from ε∞ in a finite field, with that spectrum's dispersion.", "check_against_measurements": {"summary": "Against measurements on dense films and bulk glasses of oxides and oxynitrides, this method's mean error, and its root-mean-square error in a change, were: density 1% low and 5% (45 cases); Young's modulus 18% low and 21% (29 cases); index 1% high and 3% (34 cases); dielectric constant κ 3% low and 37% (76 cases); Tauc gap 13% low and 23% (31 cases, and 1 with no value). Over amorphous materials of all sorts, they were 1% high and 2% for 50 bond lengths, and 1% high and 13% for 53 coordination numbers. No formation energy or thermal conductivity was compared.", "properties": {"density": {"bar": "met", "least_change_taken_as_resolved": "12%"}, "Young's modulus": {"bar": "missed, with an error in a change of 21% (23% among films), against a bar of 11% and 64% for predicting no change", "least_change_taken_as_resolved": "26%"}, "refractive index": {"bar": "missed, with an error in a change of 4.1% among films, against a bar of 3.5% and 19% for predicting no change", "least_change_taken_as_resolved": "7%"}, "dielectric constant κ": {"bar": "missed, with an error in a change of 37% (45% among films), against a bar of 15% and 90% for predicting no change", "least_change_taken_as_resolved": "57%"}, "Tauc gap": {"bar": "missed, with an error in a change of 23%, against a bar of 9% and 39% for predicting no change", "least_change_taken_as_resolved": "26%"}, "mean bond length": {"bar": "missed, with an error in a change of 2.7% among films, against a bar of 2% and 22% for predicting no change", "least_change_taken_as_resolved": "4%"}, "mean coordination number": {"bar": "missed, with an error in a change of 13% (15% among films), against a bar of 10% and 69% for predicting no change", "least_change_taken_as_resolved": "17%"}}}, "atoms_in_the_cell": {"Al": 18, "Hf": 17, "O": 61}, "density_g_per_cm3": 7.065, "youngs_modulus_gpa": 158.919, "mean_coordination": 5.8, "mean_bond_length_angstrom": 1.996, "formation_energy_ev_per_atom": -3.471, "static_dielectric_constant": 14.402, "refractive_index": 1.945, "tauc_gap_ev": 5.555, "bulk_modulus_gpa": 140.225, "shear_modulus_gpa": 60.605, "electronic_dielectric_constant": 3.693, "hse06_gap_between_levels_at_gamma_ev": 4.791, "failures": [], "structure_from_the_learned_potential": {"cubic_cell_side_angstrom": 10.209, "positions_angstrom": {"Al": [[4.17, 0.065, 9.806], [6.071, 6.089, 5.603], [9.362, 8.304, 7.901], [0.947, 0.583, 8.512], [7.85, 3.571, 4.215], [3.774, 5.493, 4.046], [6.522, 5.474, 2.69], [6.096, 8.323, 3.97], [8.054, 4.133, 7.631], [3.976, 3.296, 9.352], [6.093, 1.63, 7.952], [4.903, 1.024, 5.549], [8.617, 1.961, 2.316], [0.142, 3.437, 6.564], [6.244, 8.093, 0.972], [8.75, 8.407, 5.175], [1.54, 0.438, 5.285], [0.657, 3.436, 0.31]], "Hf": [[1.729, 0.943, 1.51], [1.083, 3.107, 3.794], [7.225, 3.711, 0.529], [3.536, 3.461, 6.195], [3.15, 8.33, 3.334], [3.843, 5.709, 0.735], [5.441, 0.947, 2.256], [6.41, 8.946, 7.308], [9.354, 8.837, 2.419], [5.727, 5.745, 8.458], [8.694, 1.051, 5.797], [8.57, 1.004, 9.625], [1.597, 8.046, 0.249], [3.285, 8.49, 6.835], [8.823, 6.57, 10.159], [1.429, 5.449, 8.432], [0.804, 6.538, 5.144]], "O": [[4.677, 4.973, 5.458], [1.38, 2.978, 1.828], [7.337, 2.71, 8.66], [2.586, 4.165, 10.048], [6.28, 7.263, 2.532], [9.883, 9.65, 9.18], [2.131, 6.679, 6.762], [8.437, 9.411, 6.777], [0.269, 7.241, 8.88], [1.818, 3.687, 7.314], [4.623, 7.191, 4.41], [6.63, 0.705, 6.392], [4.184, 4.488, 8.031], [7.18, 1.499, 1.152], [5.363, 9.566, 0.706], [1.712, 1.154, 3.535], [7.112, 5.24, 4.341], [5.436, 6.801, 10.203], [5.133, 7.156, 7.179], [5.178, 2.481, 6.689], [3.729, 1.243, 1.269], [8.412, 3.211, 6.032], [1.501, 9.181, 2.151], [9.106, 2.84, 0.507], [6.945, 0.201, 8.812], [4.87, 9.429, 3.2], [8.005, 8.343, 0.892], [0.248, 5.096, 10.137], [4.602, 1.686, 9.078], [0.398, 4.624, 5.164], [1.124, 1.826, 9.802], [4.636, 5.219, 2.507], [7.781, 5.516, 1.373], [9.365, 3.424, 3.163], [3.112, 1.447, 5.738], [9.685, 7.467, 3.889], [2.261, 8.928, 5.015], [5.2, 1.71, 3.982], [5.247, 4.173, 0.051], [2.351, 9.866, 9.906], [0.013, 7.375, 1.258], [4.477, 9.314, 8.328], [2.739, 6.709, 9.398], [0.476, 2.019, 5.521], [7.723, 9.182, 3.675], [6.81, 3.583, 2.515], [7.764, 7.637, 8.538], [4.821, 9.422, 5.851], [9.629, 0.592, 1.663], [9.708, 7.418, 6.387], [7.939, 1.687, 3.992], [3.144, 7.419, 1.487], [2.292, 6.479, 3.758], [6.972, 7.719, 5.502], [6.863, 5.202, 6.924], [2.818, 3.946, 4.294], [7.622, 5.081, 9.212], [9.656, 1.551, 7.815], [9.755, 4.622, 7.724], [1.729, 9.938, 7.19], [9.947, 9.932, 4.864]]}}, "structure_relaxed_by_dft": {"cubic_cell_side_angstrom": 10.186, "positions_angstrom": {"Al": [[4.174, 0.057, 9.69], [6.113, 6.024, 5.63], [9.386, 8.292, 7.865], [1.0, 0.568, 8.478], [7.833, 3.556, 4.228], [3.723, 5.506, 4.068], [6.493, 5.495, 2.723], [5.94, 8.405, 4.12], [8.059, 4.11, 7.639], [3.953, 3.272, 9.337], [6.135, 1.638, 7.93], [4.952, 1.025, 5.521], [8.591, 1.997, 2.292], [0.154, 3.276, 6.648], [6.173, 8.079, 1.081], [8.689, 8.321, 5.157], [1.584, 0.416, 5.274], [0.661, 3.473, 0.327]], "Hf": [[1.738, 0.979, 1.494], [1.08, 3.086, 3.812], [7.198, 3.734, 0.54], [3.566, 3.441, 6.188], [3.064, 8.315, 3.25], [3.796, 5.694, 0.738], [5.401, 0.966, 2.211], [6.448, 8.916, 7.331], [9.316, 8.864, 2.49], [5.711, 5.724, 8.484], [8.678, 1.0, 5.7], [8.609, 1.036, 9.626], [1.563, 8.055, 0.181], [3.373, 8.374, 6.654], [8.784, 6.607, 10.176], [1.436, 5.41, 8.391], [0.757, 6.444, 5.11]], "O": [[4.693, 4.972, 5.44], [1.374, 2.997, 1.842], [7.359, 2.719, 8.671], [2.554, 4.136, 10.016], [6.18, 7.285, 2.666], [9.901, 9.627, 9.155], [2.142, 6.607, 6.688], [8.47, 9.376, 6.728], [0.279, 7.219, 8.839], [1.849, 3.592, 7.327], [4.435, 7.239, 4.514], [6.652, 0.698, 6.398], [4.172, 4.468, 8.011], [7.154, 1.527, 1.123], [5.319, 9.548, 0.663], [1.746, 1.15, 3.522], [7.125, 5.219, 4.36], [5.424, 6.79, 0.048], [5.125, 7.128, 7.187], [5.24, 2.497, 6.65], [3.717, 1.345, 1.217], [8.388, 3.158, 6.031], [1.482, 9.198, 2.099], [9.088, 2.886, 0.542], [6.992, 0.213, 8.794], [4.756, 9.422, 3.117], [7.929, 8.349, 0.973], [0.26, 5.141, 10.147], [4.615, 1.686, 9.017], [0.395, 4.536, 5.237], [1.064, 1.828, 9.787], [4.602, 5.244, 2.525], [7.709, 5.566, 1.388], [9.348, 3.422, 3.185], [3.159, 1.406, 5.747], [9.596, 7.377, 3.861], [2.261, 8.911, 4.973], [5.19, 1.708, 3.946], [5.22, 4.181, 0.044], [2.372, 9.877, 9.832], [10.183, 7.44, 1.252], [4.49, 9.341, 8.173], [2.736, 6.684, 9.35], [0.48, 1.937, 5.492], [7.631, 9.191, 3.761], [6.795, 3.602, 2.52], [7.771, 7.653, 8.529], [4.974, 9.361, 5.681], [9.585, 0.617, 1.638], [9.688, 7.358, 6.369], [7.901, 1.685, 3.95], [3.091, 7.41, 1.433], [2.215, 6.44, 3.693], [6.956, 7.644, 5.536], [6.857, 5.165, 6.957], [2.81, 3.942, 4.315], [7.623, 5.094, 9.213], [9.694, 1.578, 7.761], [9.763, 4.538, 7.756], [1.719, 9.873, 7.132], [9.912, 9.847, 4.704]]}}, "run_times": ["melt and quench on the learned potential PET-MAD-S 1.6, 6 runs (96 to 104 atoms): 3,528 to 4,464 s each on 4 vCPUs (Intel Xeon).", "r²SCAN+rVV10 relaxation in VASP, 6 runs (96 to 104 atoms): 186 to 567 s each on 16 vCPUs (AMD EPYC, Intel Xeon).", "r²SCAN response to a field in VASP, 4 runs (96 to 104 atoms): 713 to 1,488 s each on 16 vCPUs (AMD EPYC, Intel Xeon).", "r²SCAN+rVV10 force constants in VASP, 4 runs (96 to 104 atoms): 436 to 509 s each on 16 vCPUs (Intel Xeon).", "r²SCAN+rVV10 elastic constants in VASP, 6 runs (96 to 104 atoms): 634 to 1,159 s each on 16 vCPUs (AMD EPYC, Intel Xeon).", "HSE06 levels in VASP, 4 runs (96 to 104 atoms): 112 to 188 s each on 16 vCPUs (AMD EPYC, Intel Xeon).", "r²SCAN optical spectrum in VASP, 4 runs (96 to 104 atoms): 431 to 825 s each on 16 vCPUs (AMD EPYC, Intel Xeon)."]}